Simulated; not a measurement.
{"formula": "Mg2Cd2Te3Se", "space_group": "C2", "property": "band gap", "method": {"name": "HSE06, without phonons or spin–orbit coupling, but for the values that name the coupling", "program": "dft", "known_error": "In our tests on 150 semiconductors to which it gave 1 to 4 eV, HSE06 missed the measured gap by 0.3 eV on average, and was up to about 1 eV too narrow in ionic ones."}, "notes": ["The change that spin–orbit coupling makes to the gap is from HSE06 made self-consistent with it.", "In our tests on 16 gaps under 4 eV, HSE06 with the coupling was 0.2 eV narrower than measured on average, and it can be 1 eV narrower in an ionic crystal."], "values": {"band_gap_eV": 2.32, "gap_type": "direct", "valence_top_at": "Γ", "conduction_bottom_at": "Γ", "least_direct_gap_eV": 2.32, "band_gap_with_spin_orbit_eV": 2.09, "least_direct_gap_with_spin_orbit_eV": 2.09}, "structure": {"cell": {"a": 14.21, "b": 6.358, "c": 6.362, "beta": 116.56}, "sites": [["Mg", "4c", 0.1182, 0, 0.3834], ["Cd", "4c", 0.122, 0.525, 0.8627], ["Te", "2a", 0, 0.2575, 0], ["Te", "4c", 0.2499, 0.2648, 0.7407], ["Se", "2b", 0, 0.7701, 0.5]], "relaxed_in": "r²SCAN+rVV10", "starting_structure": "a calculated one from the Open Quantum Materials Database"}, "ground_state": {"method": "r²SCAN+rVV10", "program": "dft", "energy_above_hull_meV_per_atom": 42, "band_gap_eV": 1.96, "band_gap_with_spin_orbit_eV": 1.76, "magnetic_order": "none"}, "run_times": {"this_property": ["HSE06 single point, 2 runs (8 atoms): 49 s (16 k-points) and 82 s (32 k-points) on 16 vCPUs.", "HSE06+SOC single point (8 atoms, 16 k-points): 2.0 min on 16 vCPUs (AMD EPYC).", "Together these used 67 vCPU-minutes."]}}